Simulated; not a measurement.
{"formula": "SrEr2Se4", "space_group": "Pnma", "property": "effective masses", "method": {"name": "r²SCAN+rVV10 without spin–orbit coupling or phonons, as the bare bands' conductivity masses, averaged over each edge's carriers at 300 K", "program": "Our DFT code and BoltzTraP2 26.3.1", "known_error": "We have no test with 4f electrons in the core, and in our tests against HSE06 with spin–orbit coupling, r²SCAN's mean masses were 8% off for the electrons of 12 semiconductors and 13% off for the holes of nine, which were mostly too light."}, "notes": ["A carrier's mass is the harmonic mean over directions.", "The distance to the next band is the least at one k-point, among the states within 0.1 eV of the edge.", "Real 4f levels, which are left out, can lie within the gap, and then take the place of a band edge.", "The remaining notes are on the crystal's structure and ground state.", "Er is calculated as trivalent, with its 4f electrons held in the core, so their moment and levels are left out. Its PAW file is pslibrary's, regenerated with an added f projector that was set by agreement with VASP.", "The gap in r²SCAN+rVV10 is typically 20 to 30% too narrow, by our tests."], "structure": {"cell": {"a": 12.456, "b": 4.083, "c": 14.763}, "sites": [["Sr", "4c", 0.2402, 0.25, 0.1657], ["Er", "4c", 0.0622, 0.25, 0.3895], ["Er", "4c", 0.0829, 0.25, 0.9021], ["Se", "4c", 0.0904, 0.25, 0.5772], ["Se", "4c", 0.2948, 0.25, 0.83], ["Se", "4c", 0.3709, 0.25, 0.5299], ["Se", "4c", 0.4732, 0.25, 0.2843]], "relaxed_in": "r²SCAN+rVV10", "starting_structure": "a calculated one from the Materials Project"}, "values": {"electron_mass_mₑ": 0.47, "electron_masses_by_direction_mₑ": {"along b": 0.26, "along c": 0.65, "along a": 1.0}, "electron_density_of_states_mass_mₑ": 0.55, "effective_density_of_conduction_states_at_300_K_per_cm3": 1e+19, "conduction_bottom_at": "Γ", "distance_to_the_next_conduction_band_eV": 0.27, "hole_mass_mₑ": 0.7, "hole_masses_by_direction_mₑ": {"along a": 0.34, "along c": 1.2, "along b": 2.0}, "hole_density_of_states_mass_mₑ": 1.1, "effective_density_of_valence_states_at_300_K_per_cm3": 3e+19, "valence_top_at": "Γ", "distance_to_the_next_valence_band_eV": 0.06}, "ground_state": {"method": "r²SCAN+rVV10", "program": "our DFT code", "energy_above_hull_meV_per_atom": 0, "magnetic_order_without_4f_moments": "none"}, "run_times": {"this_property": ["Our DFT code, r²SCAN+rVV10 single point with band energies, 6 runs (28 atoms, 12 k-points): from 27 s (bands at 24 k-points) to 4.6 min (bands at 320 k-points) on 16 vCPUs (AMD EPYC), summing to 14 min.", "Our DFT code, r²SCAN+rVV10 single point with band energies (28 atoms, 12 k-points, bands at 1 k-point): 25 s on 4 vCPUs (AMD EPYC).", "BoltzTraP2, band interpolation and Boltzmann transport (28 atoms, 11 bands, 550 irreducible k-points): 8 s on 4 vCPUs (AMD EPYC).", "Together these used 3.7 vCPU-hours."]}}